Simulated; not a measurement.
{"formula": "Rb4Np3SbTe8", "space_group": "R-3m", "property": "Bader charges", "method": {"name": "r²SCAN+rVV10, with Bader's analysis of the density", "program": "our DFT code", "known_error": "In our tests on over 100 crystals, our DFT code's and VASP's mean charges of an element differed by 0.01 e in the median, and by about 0.3 e at most, in perchlorates, where our DFT code's match a calculation with all the electrons."}, "notes": ["Sites are numbered by element in the order of the structure's list, and are given only where an element's atoms differ by 0.05 e or more.", "A Bader charge is not an oxidation state: in a salt it's usually smaller, and in an alloy it also counts how the atoms share the space.", "Our own script averages the atoms' charges, and gives any maximum of the density on a bond between two like atoms of a non-metal or metalloid to those atoms.", "The values leave out spin–orbit coupling.", "The remaining notes are on the crystal's structure and ground state.", "A partly filled 5f shell has several states in r²SCAN, and a calculation can end in one that is up to 0.1 eV per atom above the lowest, with another gap and another ranking of the magnetic orders.", "The ground state's moments on neptunium are the spins alone, without the orbital moments that spin–orbit coupling brings. The real moments on neptunium, and their order, may be quite different, or they may vanish.", "With moments on an open 5f shell, the gap in r²SCAN+rVV10 was typically one to two thirds of HSE06's in our tests, both without spin–orbit coupling, which may narrow them.", "With spin–orbit coupling a gap in r²SCAN+rVV10 is usually too narrow, so it needn't be nearer the real one than the gap without.", "r²SCAN+rVV10 can choose the wrong magnetic order, or give one to a crystal that really has none."], "caution": "The crystal's structure or ground state is in some doubt; see the notes after the results.", "structure": {"cell": {"a": 9.183, "c": 25.242}, "sites": [["Rb", "3a", 0, 0, 0], ["Rb", "9e", 0.5, 0, 0], ["Np", "9d", 0.5, 0, 0.5], ["Sb", "3b", 0, 0, 0.5], ["Te", "6c", 0, 0, 0.2355], ["Te", "18h", 0.1641, 0.8359, 0.5679]], "relaxed_in": "r²SCAN+rVV10", "starting_structure": "a calculated one from the Alexandria database"}, "values": {"mean_charges_e": {"Rb": 0.78, "Np": 1.68, "Sb": 0.75, "Te": -1.11}, "charges_of_unlike_sites_e": {"Te1": -1.23, "Te2": -1.07}, "mean_basin_volumes_Å3": {"Rb": 30.0, "Np": 24.2, "Sb": 26.1, "Te": 49.5}}, "ground_state": {"method": "r²SCAN+rVV10", "program": "our DFT code", "energy_above_hull_meV_per_atom": 6, "magnetic_order": "ferrimagnetic", "kind_of_order_is_decided_in_this_method": false}, "notes_on_the_results": {"notes": ["The remaining notes are on the crystal's structure and ground state.", "The magnetic order is undecided, since the states that were compared may fill their orbitals differently.", "An earlier run with moments ended about 37 meV per atom below the ground state that is given, in a state of the electrons that the final runs didn't find again. So the crystal's energy is probably too high by about that, and the differences between its magnetic orders are in doubt."]}, "run_times": {"this_property": ["Our DFT code, r²SCAN+rVV10 single point with Bader charges, with its SCF unconverged (16 atoms, 4×4×4 k-mesh, spin-polarised): 3.0 min on 16 vCPUs (AMD EPYC).", "Our DFT code, r²SCAN+rVV10 single point with Bader charges (16 atoms, 4×4×4 k-mesh, spin-polarised): 16 min on 16 vCPUs (Intel Xeon).", "Together these used 5.0 vCPU-hours."]}}